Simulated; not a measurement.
{"film": "amorphous In–Ga–Zn oxide (In:Ga:Zn = 1:3:2)", "defect": "one added H", "series": "Added H atoms in amorphous In–Ga–Zn oxide (In:Ga:Zn = 1:3:2), from site to site", "method": "Plane-wave PAW DFT in our DFT code, at the one k-point (¼, ¼, ¼) and at the film's own fixed lattice. r²SCAN found the structures, with the middle of a smooth cutoff at 330 eV in the searches and then at 540 eV. HSE06, DD-PBE0 and HISS are single points at those structures, at 510 eV. DD-PBE0 has 1/ε∞ = 0.294 of exact exchange, by the film's calculated ε∞, and HISS is a double range-separated hybrid. An even number of electrons was relaxed without spin, and then tested for a lower magnetic state in r²SCAN, but in the hybrids only at saddles with a narrow gap. \"HSE06, relaxed\" is no single point, but has each structure converged again in HSE06. At each charge DFT relaxed starting structures about the site, and for a full shell that stayed there a learned potential proposed more. The lowest form at the site was taken, which needn't be the lowest in the cell. Where hops were searched, it then settled, step by step, into any lower minimum that it reaches with its electrons kept, either over less than 0.2 eV or, if that minimum is no hop away, by a way no higher than its lowest hop. Values are for the settled form unless they say otherwise. H was searched throughout one sphere, of radius 3.5 Å about an O, so its forms lie at different places. At +1 it's a hydroxyl. At −1 it was searched as H⁻ on metal, and separately as a hydroxyl beside two electrons that metals trap within 4.2 Å of the H, and a level takes the lower of those in each method unless it says otherwise. That second search mostly began by drawing two metals together as the O between them made way. It had no learned potential, hops or settling, so how fast its form arises is unknown, and charge 0 wasn't started from it. A formation energy has the Fermi level at the conduction edge, counts O from ½O₂ and H from ½H₂ at rest, and has Kumagai and Oba's correction for a charge's images. A level (q/q′) is the Fermi level at which those charges tie. Levels are counted from the same method's conduction edge in the perfect cell, with its atoms at rest, so a negative one is in the gap and a positive one in the band. That edge is at Γ, from a 2×2×2 mesh. Electrons that spread over more than a quarter of the atoms are the band's, and give no value. Atoms' shares and charges, lengths and harmonic wavenumbers are r²SCAN's. A free energy adds the ideal gas and three modes for each atom that comes or goes, and no other change in the film's vibrations or edges. To see whether the glass itself had relaxed, each full shell's form was undone, with any missing O put back in the best of up to 25 holes. A form one hop away wasn't, and may include such a gain. It's the end of one of the lowest few hops, and others may end lower. In, Ga and Zn count as bonded to O within 2.65, 2.35 and 2.5 Å, and to H within 2.45, 2.2 and 2.25. A bond to O is broken or made if it passes that by 0.15 Å on both sides. Coordinates are in Å from the O, the vacant site, the H or the middle of two H.", "film's_making": "The film is modelled by 8 cubic, periodic and stoichiometric cells of 168 atoms, with no surface and no hydrogen of their own. A learned potential cooled each from a melt, at 10 K/ps from 1,900 to 700 K, at no pressure. r²SCAN relaxed the cells to zero pressure, though a cube keeps a shear stress of about 1 GPa, and aged them: it put a vacancy (neutral, and +2) or a proton at each O, or a hydride beside each metal atom, relaxed, undid that and relaxed again, and kept any form that was over 0.04 eV lower with no O–O or metal–metal bond. A wider search can still find lower ones. A sputtered or ALD film isn't made so, and its structure may differ.", "known_errors": "At 34 sites r²SCAN's search was repeated with twice the effort and another seed. Of their 60 forms, 49 kept their energy within 0.05 eV. Seven came out lower, by up to 0.4 eV (about 30% of r²SCAN's gap), and four higher, by up to 0.75. Forms in five compositions were relaxed again in cells eight times as large, in r²SCAN at the lower cutoff and with no new search. Some bare vacancies then gave their electrons to the band, and fell by 0.4 to 1.5 eV (30% of r²SCAN's gap or more), so the small cell can hold forms that a film wouldn't. They were all three neutral ones whose filled level lay within 0.3 eV of the conduction edge, three of 13 from there to 0.7, and seven of nine at +1 within 0.6, but none of 13 deeper forms. With electrons kept at the defect, 39 levels moved by 0.05 eV (root mean square; 4% of that gap), and 81 formation energies by 0.06, but 20 others, in which more than five atoms move over 0.5 Å, by 0.18 (15%). At the same structures, 16 r²SCAN levels differed in VASP by 0.04 eV, and 40 formation energies by 0.07 (root mean squares; 3 and 5% of the gap). From each method's conduction edge, 29 levels lay on average 0.57 eV higher in r²SCAN than in the RPA with G₀W₀'s edge, and 0.40 higher in HSE06 (19 and 14% of G₀W₀'s gap). DD-PBE0's and HISS's differed from the RPA's by 2 and 5% of it (root mean squares), though their gaps are 17% wider. Those tests were made before the hydroxyl was searched at −1. With about twice the starts its energy stayed within 0.05 eV at 17 of 24 sites, fell at six, by up to 0.3 eV (about 25% of r²SCAN's gap), and rose at one, by 0.4. A site then also starts from the whole cell's other minima, which lowered about one in eight, by a median of 0.3 eV and up to 1.2. Others may be missed by as much. In cells eight times as large, 20 forms with two electrons trapped beside one H were relaxed again too. Five of the nine whose filled level lay over r²SCAN's conduction edge or within 0.3 eV of it gave them to the band, but none of 11 deeper ones. With their electrons kept, their levels moved by 0.05 eV (root mean square; 3% of r²SCAN's gap). With the hydroxyl, 13 r²SCAN levels differed in VASP by 0.02 eV (2% of the gap), and 11 lay on average 0.57 eV over the RPA's, HSE06's 0.36 over, DD-PBE0's 0.04 under and HISS's 0.06 over (19, 12, 1 and 2% of G₀W₀'s gap). The correction for images puts its whole charge at the H, which by a model of two point charges lowers its level by about 0.02 eV.", "lab_check": "We found no measured thermodynamic level or formation energy of this defect in an amorphous film, so those and their trends with composition are unchecked. r²SCAN and HSE06 make H a shallow donor in crystalline ZnO, In₂O₃ and β-Ga₂O₃, as H or muonium is observed to be, while DD-PBE0 and HISS put its (+1/−1) level 0.3 eV under β-Ga₂O₃'s conduction edge. In dense amorphous InGaZnO₄ each method makes the lowest H⁺ stabler than the lowest H⁻ up to the conduction edge, in all eight cells, and in HSE06 no neutral atom was stable at any of 58 sites, as measured carriers and muons imply. A hydroxyl beside two trapped electrons, which was searched after that check, is stabler than the cell's lowest H⁺ at the edge in one of them in DD-PBE0 and HISS, and in none in r²SCAN or HSE06. With no bar set, H⁻'s filled level there (at the 50 or so sites where it stood out from the valence band) was on average 27% shallower in HSE06 than a measured state that grows with H but may be OH's, and 3 to 6% deeper in HISS and DD-PBE0. Five of hydrogen's harmonic wavenumbers in crystalline ZnO and In₂O₃ were 5.3% from measured ones in r²SCAN (root mean square, with the stretches' anharmonicity taken out), which just misses our bar of 5%. HSE06's gap of amorphous InGaZnO₄ is 21% under measured ones, and DD-PBE0's and HISS's are 8 to 9% over.", "cell": {"atoms": "In12 Ga36 Zn24 O96", "side_Å": 12.82, "film's_density_g/cm³": 5.48}, "site": "cell 1, site 145, an O that was chosen at random, apart from its cell's others", "cell's_gap_eV": {"r²SCAN": 1.62, "HSE06": 2.77, "DD-PBE0": 3.9, "HISS": 3.68, "HSE06, relaxed": 2.83}, "calculated_static_permittivity_in_the_correction": 11.3, "charges": [{"charge": "+1", "starting_structures": "60, of which 12 went to another place or bonding", "hydrogen_is": "a hydroxyl", "hydrogen": [{"nearest_O_Å": 0.984, "next_O_Å": 1.89, "between_those_O_Å": 2.86, "nearest_O's_metals": "Zn at 1.97 Å (4 O), In at 2.11 Å (6 O)", "Bader_charge_e": 0.62}], "from_the_chosen_site_Å": 3.43, "film's_change": {"furthest_move": "O by 0.49 Å"}, "atoms_within_3.5_Å_xyz": "H 0.00 0.00 0.00; O 0.86 0.38 -0.29; O -1.43 -1.04 0.69; Zn 2.20 0.31 1.16; In 1.46 -0.16 -2.23; O -2.24 1.11 -1.07; Zn -0.57 -1.49 2.30; O 1.20 -0.56 2.64; Ga -1.78 -2.34 -0.53; Zn -2.96 0.32 0.55; O 0.68 -3.04 0.56; O -0.47 0.20 -3.13; Ga -1.34 2.72 -0.97; Ga -2.20 -0.06 -2.52; O 0.18 3.36 -0.12; O -0.60 -2.79 -1.92; In 2.02 2.73 -0.76", "H's_wavenumbers_cm⁻¹": [3352, 1037, 747], "formation_energy_eV": {"r²SCAN": -0.96, "HSE06": -0.76, "DD-PBE0": -0.31, "HISS": -0.46, "HSE06, relaxed": -0.72}, "of_which_the_images'_correction_in_r²SCAN_eV": 0.13, "to_add_for_a_free_energy_eV": {"for its H, against 0.05 bar of H₂": {"100 °C": 0.44, "250 °C": 0.56}}}, {"charge": "0", "searched_without": "any start from the hydroxyl beside trapped electrons, which with one electron may be a form too, and the lowest", "starting_structures": "2, of which 2 gave electrons to the conduction band", "no_form": "r²SCAN found none here, and the hybrids weren't tried."}, {"charge": "−1", "searched_as": "H⁻ on metal", "starting_structures": "45, of which 14 went to another place or bonding and 2 gave electrons to the conduction band", "hydrogen_is": "H on metal", "hydrogen": [{"nearest_O_Å": 2.477, "its_metals": "Zn at 1.67 Å (3 O), In at 1.81 Å (5 O)", "Bader_charge_e": -0.39}], "from_the_chosen_site_Å": 3.24, "film's_change": {"furthest_move": "O by 1.33 Å", "move_over_0.5_Å": "2 O and 1 Zn", "bonds_broken": "1 In–O and 1 Ga–O", "bonds_made": "2 Ga–O"}, "atoms_within_3.5_Å_xyz": "H 0.00 0.00 0.00; Zn 0.40 1.07 1.22; In 0.35 0.40 -1.73; O -0.97 2.26 0.26; O 1.09 -1.60 -1.69; O 2.17 -0.73 1.19; O -0.50 -2.37 0.93; Ga -0.14 -2.68 -0.85; O -0.02 0.12 2.92; O -2.85 -0.60 1.19; O -1.64 0.71 -2.63; In 1.01 -1.90 2.39; Zn 2.82 -1.42 -0.72; O 2.62 1.15 -1.55; O -1.79 -2.28 -1.50; Zn -1.77 -0.83 2.68; O 1.60 2.62 1.33; O 0.40 2.50 -2.29; Ga -2.98 -1.81 -0.14", "H's_wavenumbers_cm⁻¹": [1633, 1100, 648], "highest_filled_Kohn–Sham_level_with_over_8%_on_H,_where_near_or_over_the_valence_edge_eV": {"r²SCAN": -1.25, "HSE06": -2.26, "DD-PBE0": -3.36, "HISS": -3.12}, "formation_energy_eV": {"r²SCAN": 1.39, "HSE06": 1.19, "DD-PBE0": 0.73, "HISS": 0.89}, "of_which_the_images'_correction_in_r²SCAN_eV": 0.12, "a_lower_form_one_hop_away": {"hop": "from H on metal to a hydroxyl", "barrier_in_r²SCAN_eV": 0.57, "formation_energy_eV": {"r²SCAN": 0.81, "HSE06": 0.53, "DD-PBE0": 0.09, "HISS": 0.35, "HSE06, relaxed": 0.49}}, "to_add_for_a_free_energy_eV": {"for its H, against 0.05 bar of H₂": {"100 °C": 0.33}}}, {"charge": "−1", "searched_as": "a hydroxyl beside two trapped electrons", "starting_structures": "98, of which 25 gave electrons to the conduction band, 7 went to another place or bonding and 1 trapped their charge elsewhere in the film", "hydrogen_is": "a hydroxyl", "hydrogen": [{"nearest_O_Å": 0.966, "next_O_Å": 2.44, "between_those_O_Å": 3.39, "nearest_O's_metals": "Ga at 1.96 Å (5 O), Zn at 2.21 Å (5 O)", "Bader_charge_e": 0.56}], "trapped_electrons": {"of_the_highest_filled_level": "Zn with 3 O has 16% (and gains 0.39 e), In with 4 O has 16% (and gains 0.59 e), Zn with 4 O has 8% (and gains 0.15 e)", "closest_of_those_metals": "Zn–In at 2.67 Å, against 3.26 in the perfect film"}, "from_the_chosen_site_Å": 3.01, "film's_change": {"furthest_move": "O by 2.91 Å", "move_over_0.5_Å": "1 O and 1 Zn", "bonds_broken": "1 In–O and 3 Zn–O", "bonds_made": "1 Ga–O and 2 Zn–O"}, "atoms_within_3.5_Å_xyz": "H 0.00 0.00 0.00; O 0.60 -0.61 -0.45; Ga 2.41 -0.23 0.22; O -1.08 1.86 1.15; O 1.84 1.65 0.36; Zn -0.77 -2.03 -1.45; O -2.40 -1.40 -0.48; O 1.53 -0.26 2.41; In 0.81 1.67 2.22; Zn 1.42 2.20 -1.41; Zn -0.72 0.40 -2.87; O -1.28 -1.05 2.55; In -2.91 0.61 -1.37; O 0.35 -1.36 -3.07; Zn -2.36 -2.04 1.29; O 0.98 1.36 -3.03; O 2.63 -2.19 0.56", "H's_wavenumbers_cm⁻¹": [3723, 974, 439], "trapped_electrons'_Kohn–Sham_level_eV": {"r²SCAN": -0.55, "HSE06": -1.2, "DD-PBE0": -2.18, "HISS": -1.71, "HSE06, relaxed": -1.26}, "formation_energy_eV": {"r²SCAN": 0.82, "HSE06": 0.63, "DD-PBE0": 0.21, "HISS": 0.53, "HSE06, relaxed": 0.59}, "of_which_the_images'_correction_in_r²SCAN_eV": 0.13, "to_add_for_a_free_energy_eV": {"for its H, against 0.05 bar of H₂": {"100 °C": 0.43}}, "relaxed_at_+1,_in_r²SCAN_at_the_lower_cutoff": {"over_the_form_given_at_+1_eV": 1.94, "film's_furthest_atom_from_its_first_place_Å": 2.8}}], "level_(+1/−1)_from_the_conduction_edge_eV": {"r²SCAN": 0.89, "HSE06": 0.69, "DD-PBE0": 0.26, "HISS": 0.49, "HSE06, relaxed": 0.65}, "that_level_with_each_form_at_−1_eV": {"searched as H⁻ on metal": {"r²SCAN": 1.18, "HSE06": 0.98, "DD-PBE0": 0.52, "HISS": 0.67}, "searched as a hydroxyl beside two trapped electrons": {"r²SCAN": 0.89, "HSE06": 0.69, "DD-PBE0": 0.26, "HISS": 0.49, "HSE06, relaxed": 0.65}}, "that_level_with_the_lower_forms_one_hop_away_eV": {"r²SCAN": 0.89, "HSE06": 0.65, "DD-PBE0": 0.2, "HISS": 0.4, "HSE06, relaxed": 0.6}, "stable_charge_at_the_conduction_edge,_before_any_hop": {"r²SCAN": "+1", "HSE06": "+1", "DD-PBE0": "+1", "HISS": "+1", "HSE06, relaxed": "+1"}, "those_methods_agree_on_it": true, "notes": ["In the first form at −1, relaxing in HSE06 led to another structure, with a move of 0.5 Å, so that has no value.", "In the second form at −1, the film doesn't go back once the defect is undone, but in r²SCAN stays 2.31 eV over where it began."], "note_on_the_runs": "A run of rough relaxations has up to four, with the time of all and the steps of the longest.", "run_times": ["rough r²SCAN relaxations of a search, in our DFT code, 33 runs (168 to 169 atoms): 8 to 37 s each on one H200.", "relaxations with a learned potential, and not DFT, 2 runs (169 atoms): 7 s each on one shared H100.", "r²SCAN relaxation and single point, in our DFT code, 3 runs (168 to 169 atoms): 12 to 20 s each on one H200.", "single points in HSE06, DD-PBE0, HISS, with the search for lower states, in our DFT code, 3 runs (168 to 169 atoms): 41 to 53 s each on one H200.", "HSE06 relaxation and single point, in our DFT code, 3 runs (168 to 169 atoms): 23 to 28 s each on one H200.", "r²SCAN force constants by finite differences, in our DFT code, 2 runs (169 atoms): 13 to 14 s each on one H200.", "the molecule H₂ in each method, in our DFT code (2 atoms): 68 s on one H200.", "rough r²SCAN relaxations of a search, in our DFT code, 27 runs (168 to 169 atoms): 136 to 2,317 s each on 4 vCPUs (AMD EPYC, Intel Xeon).", "r²SCAN relaxation and single point, in our DFT code, 2 runs (168 to 169 atoms): 356 to 505 s each on 8 vCPUs (Intel Xeon).", "single points in HSE06, DD-PBE0, HISS, with the search for lower states, in our DFT code (169 atoms): 50 s on one H100.", "HSE06 relaxation and single point, in our DFT code (169 atoms): 24 s on one H100.", "r²SCAN force constants by finite differences, in our DFT code (169 atoms): 1,194 s on 8 vCPUs (Intel Xeon).", "single points in r²SCAN, HSE06, DD-PBE0, HISS, with the search for lower states, in our DFT code (168 atoms): 123 s on one H200.", "single points in HSE06, with the search for lower states, in our DFT code (168 atoms): 35 s on one H200."]}